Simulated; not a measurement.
{"formula": "Cr", "space_group": "Im-3m", "property": "relaxed structure and ground state", "method": {"name": "r²SCAN", "program": "VASP 6.6.1", "in_general": "The crystal is relaxed with density functional theory in VASP, a plane-wave PAW code, using r²SCAN, a meta-GGA functional, with spin. DFT starts from a learned potential's guess (PET-MAD or PET-OMat) where that lies near the starting structure, and from the starting structure too where the guess goes far. A few collinear magnetic orders are tried wherever a moment survives, and the relaxation keeps the starting symmetry unless such an order lowers it. All this is at 0 K, for perfectly ordered crystals, without zero-point energy, spin–orbit coupling, a Hubbard U or long-range dispersion forces. VASP gives the energies, forces and stresses, and our own optimiser moves the atoms and the cell, with the stress corrected for the finite cutoff.", "caveats": ["In our tests r²SCAN made most magnetic metals' net moments too large, a few by over half. A weak moment can be several times too large, and even a large one may not be real."]}, "notes": ["In our tests r²SCAN made most magnetic metals' net moments too large, a few by over half. A weak moment can be several times too large, and even a large one may not be real."], "values": {"volume_Å3_per_atom": 13.0, "density_g_per_cm3": 6.64, "formation_energy_eV_per_atom": 0.0, "cohesive_energy_eV_per_atom": 3.47, "band_gap_eV": 0.0, "magnetic_order": "antiferromagnetic", "net_spin_moment_μB_per_formula_unit": 0.0, "largest_atomic_spin_moment_μB": 2.52}, "structure": {"cell": {"a": 2.963}, "sites": [["Cr", "2a", 0, 0, 0]], "relaxed_in": "r²SCAN", "starting_structure": "a measured one from the Crystallography Open Database", "before_relaxation": {"space_group": "Im-3m", "cell": {"a": 2.884}, "sites": [["Cr", "2a", 0, 0, 0]]}}, "measured": ["Measured at an unlisted temperature: a = 2.884 Å (National Bureau of Standards (U.S.), Circular 539, 5, 1955; COD 5000220). The relaxed volume is 8.4% larger."], "notes_on_the_results": {"notes": ["Relaxed Cr: space group Im-3m, 1 atom in the primitive cell, 13.00 Å³ per atom, 6.64 g/cm³", "Neighbours: Cr has 14 Cr (8 at 2.57 and 6 at 2.96 Å).", "Formation energy: 0.000 eV per atom, from antiferromagnetic bcc Cr (space group Im-3m).", "Magnetism: antiferromagnetic, with no net moment. Spins are opposed in all of the Cr–Cr pairs at 2.57 Å and in none at 2.96 Å. The spins form alternating (100) layers, 1.5 Å apart. The moments within atomic spheres, whose radii are about 0.4 of each atom's shortest bond and so grow with it, are Cr ±2.52 μB.", "This is the lowest state found from 13 collinear starts. On one structure close to the final one, rougher runs with fewer k-points give the states these energies in meV per Cr, by the share of Cr–Cr pairs that are opposed: this order (all at 2.57 Å), −427; no moments, 0. With each relaxed and with the full k-points, this state lies 259 meV per Cr below the state without moments.", "Band gap (r²SCAN): none, as the valence and conduction bands overlap, by at least 0.45 eV. The density of states at the Fermi level, averaged over about 0.1 eV, is 0.10 per eV per atom."]}, "run_times": {"this_calculation": ["VASP, r²SCAN single point, 18 runs (light settings): from 16 s (1 atom, 15×15×15 k-mesh) to 12 min (2 atoms, 2,048 k-points, spin-polarised) on 4 vCPUs (Intel Xeon), summing to 30 min.", "The learned potential PET-OMat, finite-difference Hessian to precondition DFT's relaxation, 5 runs: from 8 s (1 atom) to 12 s (2 atoms) on 4 vCPUs (AMD EPYC), summing to 49 s.", "VASP, r²SCAN relaxation, 4 runs: from 34 s (1 atom, 16×16×16 k-mesh, 2 steps) to 3.1 min (2 atoms, 2,048 k-points, spin-polarised, 4 steps) on 4 vCPUs, summing to 5.6 min.", "VASP, r²SCAN relaxation (2 atoms, 4,394 k-points, spin-polarised, 2 steps): 73 s on 16 vCPUs (Intel Xeon).", "VASP, r²SCAN single point with band energies (2 atoms, 4,394 k-points, bands at 637 k-points, spin-polarised): 3.1 min on 4 vCPUs (Intel Xeon).", "Together these used 3.0 vCPU-hours."]}}